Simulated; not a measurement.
{"formula": "Cs3BaSr2Cl9", "space_group": "P-3m1", "property": "band gap", "method": {"name": "HSE06, without phonons or spin–orbit coupling, but for the values that name the coupling", "program": "dft"}, "values": {"band_gap_eV": 6.22, "gap_type": "indirect", "valence_top_at": "A", "conduction_bottom_at": "Γ", "least_direct_gap_eV": 6.3, "least_direct_gap_at": "Γ", "band_gap_with_spin_orbit_eV": 6.19}, "structure": {"cell": {"a": 7.981, "c": 10.267}, "sites": [["Cs", "1a", 0, 0, 0], ["Cs", "2d", "1/3", "2/3", 0.2846], ["Ba", "1b", 0, 0, 0.5], ["Sr", "2d", "1/3", "2/3", 0.8375], ["Cl", "3e", 0.5, 0, 0], ["Cl", "6i", 0.164, 0.836, 0.6883]], "relaxed_in": "r²SCAN+rVV10", "starting_structure": "a calculated one from the Alexandria database"}, "ground_state": {"method": "r²SCAN+rVV10", "program": "dft", "energy_above_hull_meV_per_atom": 68, "band_gap_eV": 5.5, "magnetic_order": "none"}, "notes_on_the_results": {"notes": ["The gap with spin–orbit coupling is HSE06's, less the 0.03 eV that the coupling takes from the gap in r²SCAN on this structure."], "on_the_method": {"known_error": "In our tests on 19 halides to which it gave over 6 eV, HSE06 was 2 eV narrower than the measured gap on average."}}, "run_times": {"this_property": ["HSE06 single point with band energies (15 atoms, 18 k-points, bands at 3 k-points): 24 s on 16 vCPUs (Intel Xeon).", "r²SCAN single point, 2 runs (15 atoms): 15 s (18 k-points) and 24 s (100 k-points) on 4 vCPUs (Intel Xeon).", "r²SCAN single point with band energies, 2 runs (15 atoms, 18 k-points): 5 s (bands at 29 k-points) and 14 s (bands at 25 k-points) on 16 vCPUs.", "r²SCAN+SOC single point with band energies (15 atoms, 18 k-points, with a search for the band edges over many further k-points): 20 s on 16 vCPUs (Intel Xeon).", "Together these used 19 vCPU-minutes.", "Of these, the runs added for a study of the band edges with spin–orbit coupling (methods run: r²SCAN, r²SCAN+SOC) used 13 vCPU-minutes.", "A calculation may also rest on runs that weren't added for it."]}}